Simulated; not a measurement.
{"step": "SiI2OCH(CH3)2* → SiIOCH(CH3)2* + I*", "face": "C49-TiSi₂(021)", "about": "Part of a network of reactions for the thermal atomic layer deposition of TiSi2 on itself. The slab was cut from the crystal at rev-vdW-DF2's lattice (a = 3.537, b = 13.585, c = 3.572 Å), and is 8.6 Å thick, with its lowest 56% of atoms held and Si outermost. In rev-vdW-DF2 it had the lowest surface energy, by only 0.1%, of 34 endings of 9 low-index faces that aren't polar, each in its smallest cell, at chemical potentials midway between those of the film's equilibria with its two neighbouring solids. In rev-vdW-DF2's tests of this slab with Cl, CO and an adatom, a finer k-mesh than the energies' moved an energy of adsorption by up to 0.010 eV (0.7%), a wider cell (where the site was the same) by 0.01 eV (0.8%), and more held layers by 0.04 eV (3.3%), where the percentages are of those energies' mean size. By rev-vdW-DF2's static energies this ending would take up more Si even at the film's Si-poor limit, so a lone fragment here binds to a face that would probably be partly covered. The solid TiSi2 of a cycle's reactions is the usual form, against which this one's static energy is -0.015 eV an atom in rev-vdW-DF2. The film is taken to be this form of the crystal, though it may grow in another, or be amorphous.", "method": "Plane-wave PAW DFT in our DFT code. rev-vdW-DF2 made the structures and vibrations, from starts that learned potentials proposed, and r²SCAN+rVV10, optB88-vdW and RPBE are single points on those structures. optB88-vdW is close kin to rev-vdW-DF2, so their agreement shows little, and RPBE has no dispersion, so it binds large fragments too weakly. A star marks what is adsorbed. Each fragment is alone in its cell on a clean face, where a film that grows is crowded and rough. Energies are electronic, with no zero-point energy unless they say so. The slab is Ti30Si60, with its lowest 50 atoms held, in a cell of 1.36 nm² by 27.5 Å, with a dipole correction. Its k-mesh is 2×2 shifted for structures and 3×3 for energies, which are extrapolated from a Gaussian smearing of 0.2 eV. Each energy had a search for lower electronic states. rev-vdW-DF2's also tested for a magnet, and the other methods have spin only where it found one. Wavenumbers are with the slab held still, so by the reduced mass the stretch of a bond to one of its atoms is too low, by up to about half where that atom is much the lighter. Reactants and products are each at their lowest found, and apart, from runs that aren't among those timed here. Atoms count as bonded within 1.22 times the sum of their covalent radii plus 0.1 Å, and hollows of different stacking aren't told apart.", "search": "The learned potential PET-MAD began 18 scans and 40 guesses with the bonds half made, and refined the lowest, which it also tried at 24 other places. Another learned potential climbed from 32 copies of the lowest tops. DFT tried 3 of the lowest paths, and a lower one may exist. Moves between sites and conformers are taken to be faster than the step. One calculator jumped between all these structures, which is the likely cause of any warning on its trajectory's energy.", "known_errors": ["Against 15 barriers of small molecules on Ru, Rh, Ir and NiAl, derived from measurements (three are those of functionals that match molecular beams, one of them RPBE), the mean absolute error was 0.41 eV (46% of the mean size) in rev-vdW-DF2, 0.50 (55%) in r²SCAN+rVV10, 0.35 (39%) in optB88-vdW and 0.16 (18%) in RPBE. On average rev-vdW-DF2 put the 7 from the gas 0.56 eV (77%) too low, the 5 splittings on the surface 0.29 eV (31%) too low and the 3 recombinations 0.28 eV (22%) too high. In rev-vdW-DF2, 29 differences between them of over 0.2 eV (0.87 on average) were 58% off, and 86% had the right sign. So rev-vdW-DF2 missed our pass mark (0.2 eV and 25%, with differences under 50% off and 85% right in sign). RPBE met it. Trends between faces are barely tested. No measured case had a halogen, a precursor or a large ligand, or was on Mo or a silicide.", "A random 162 steps were searched again on PET-MAD alone, about three times as hard and from another seed. In rev-vdW-DF2 its top was over 0.1 eV lower (about 14% of a typical barrier) in 24, and that much higher in 11. Only 10 of the lower ones were converged saddles that lead to the products, and those were at most 0.5 eV lower.", "As a test of the program alone, VASP made r²SCAN+rVV10 single points on the same structures for 1099 steps of smaller fragments without spin. Its barriers differed from our DFT code's by a mean 0.004 eV (0.6% of their mean size), and by at most 0.03."], "outcome": "The top is a saddle that was converged on DFT's forces, with a negative curvature along its mode. DFT relaxations from its two sides gave the structures before and after it. Those could stop at 0.05 eV/Å, so either may be a shelf and no true minimum. The saddle's mode hardly changes the reacting Si–I distance, so it's mainly another motion, such as a turn, a slide or an approach to the slab.", "top_above_the_reactants_eV": {"rev-vdW-DF2": 0.0, "r²SCAN+rVV10": 0.15, "optB88-vdW": 0.13, "RPBE": 0.2, "range": "0.20 eV, 167% of their mean size (0.15 eV without RPBE)"}, "reaction_energy_eV": {"rev-vdW-DF2": -0.76, "r²SCAN+rVV10": -0.84, "optB88-vdW": -0.62, "RPBE": -0.7, "range": "0.22 eV, 30% of their mean size (0.22 eV without RPBE)", "signs": "agree"}, "rates": {"about": "By transition-state theory, at kT/h over the highest in free energy of the top and the two sides, with no tunnelling, diffusion or count of equivalent paths. Where two fragments meet, a constant is per site, and is to be multiplied by both coverages. The adsorbate's atoms vibrate harmonically on a rigid slab, with imaginary modes and those under 50 cm⁻¹ raised to that, which understates the entropy of what is loosely bound.", "°C": [200, 300, 400], "forward": {"rev-vdW-DF2_zero_point_change_to_the_top_eV": -0.02, "rev-vdW-DF2_prefactor_over_the_top_at_300_°C_per_s": "7.1e+11", "log10_rate_constant_per_s": {"rev-vdW-DF2": [12.0, 12.0, 12.0], "r²SCAN+rVV10": [10.4, 10.7, 10.9], "optB88-vdW": [10.7, 10.9, 11.1], "RPBE": [9.9, 10.2, 10.5], "range": [2.1, 1.8, 1.5], "range_without_RPBE": [1.6, 1.3, 1.1]}}, "backward": {"rev-vdW-DF2_zero_point_change_to_the_top_eV": -0.01, "rev-vdW-DF2_prefactor_over_the_top_at_300_°C_per_s": "6.6e+11", "log10_rate_constant_per_s": {"rev-vdW-DF2": [3.8, 5.2, 6.2], "r²SCAN+rVV10": [1.4, 3.2, 4.5], "optB88-vdW": [3.9, 5.3, 6.3], "RPBE": [2.3, 4.0, 5.1], "range": [2.5, 2.1, 1.8], "range_without_RPBE": [2.5, 2.1, 1.8]}}}, "in_rev-vdW-DF2": {"apart": {"SiI2OCH(CH3)2*": "Si to 1 Si", "SiIOCH(CH3)2*": "Si to 2 Si", "I*": "I to 1 Si and 1 Ti"}, "along_the_path": {"before": {"eV_against_the_top_on_the_structures_mesh": 0.0, "parting_Si12–I14_Å": 2.56, "bonded": "O to 1 Si; Si to 1 Si and 1 Ti; I to 1 Si"}, "top": {"eV_against_the_top_on_the_structures_mesh": 0.0, "parting_Si12–I14_Å": 2.62, "bonded": "O to 1 Si; Si to 2 Si and 1 Ti"}, "after": {"eV_against_the_top_on_the_structures_mesh": -0.67, "parting_Si12–I14_Å": 3.94, "bonded": "O to 1 Si; Si to 2 Si and 1 Ti; I to 1 Si and 1 Ti"}}, "at_the_top": {"bonds_to_the_slab_Å": {"O11–Si(s)": [1.89], "Si12–Ti(s)": [2.55], "Si12–Si(s)": [2.81, 2.9]}, "own_bonds_Å": {"C1–C5": 1.51, "C5–C7": 1.51, "C5–O11": 1.5, "O11–Si12": 1.79, "Si12–I13": 2.57, "Si12–I14": 2.62}, "bader_charge_e": -0.66, "bader_charges_e": {"C1": 0.02, "C5": 0.38, "C7": 0.02, "O11": -1.43, "Si12": 1.02, "I13": -0.41, "I14": -0.39}, "work_function_eV": {"clean": 4.95, "with_it": 4.45}, "d_band_centre_of_the_bonded_atoms_when_clean_eV": 1.01, "largest_move_of_a_slab_atom_Å": 0.16, "wavenumbers_cm-1": "10i 32 34 52 59 66 77 93 107 135 155 227 244 265 299 310 372 407 427 586 760 870 908 914 1076 1128 1163 1309 1319 1355 1370 1425 1428 1439 1451 2940 2943 2963 3009 3017 3025 3025", "structure_Å": "C1 0.00 0.00 3.28; H2 0.51 0.95 3.07; H3 -0.39 0.03 4.30; H4 -0.85 -0.10 2.59; C5 0.95 -1.17 3.14; H6 1.79 -1.07 3.84; C7 0.29 -2.53 3.30; H8 1.02 -3.34 3.15; H9 -0.53 -2.65 2.58; H10 -0.12 -2.62 4.31; O11 1.60 -1.11 1.79; Si12 3.32 -1.03 1.33; I13 4.34 -2.69 3.01; I14 3.89 1.17 2.62; Si(s) 0.82 -1.35 0.09; Ti(s) 3.23 -1.26 -1.21; Si(s) 3.50 -3.61 0.02"}}, "run_times": ["a search for a fragment's poses with the learned potential PET-MAD (104 atoms): 1,087 s on 16 vCPUs (AMD EPYC).", "a search for a step's saddles with the learned potential PET-MAD (104 atoms): 1,456 s on 16 vCPUs (AMD EPYC).", "rev-vdW-DF2 search for a saddle and its ends in our DFT code, with the learned potential PET-MAD choosing the steps, 2 runs (104 atoms): 410 to 726 s each on 16 vCPUs (AMD EPYC, Intel Xeon).", "rev-vdW-DF2 relaxation of a slab in our DFT code (90 atoms): 52 s on 16 vCPUs (Intel Xeon).", "rev-vdW-DF2 single point on a slab in our DFT code, with a search for lower electronic states, 3 runs (90 to 104 atoms): 22 to 782 s each on 16 vCPUs (AMD EPYC, Intel Xeon).", "r²SCAN+rVV10 single point on a slab in our DFT code, with a search for lower electronic states, 2 runs (90 to 104 atoms): 124 to 287 s each on 16 vCPUs (AMD EPYC).", "optB88-vdW single point on a slab in our DFT code, with a search for lower electronic states, 2 runs (90 to 104 atoms): 68 to 241 s each on 16 vCPUs (Intel Xeon).", "RPBE single point on a slab in our DFT code, with a search for lower electronic states, 2 runs (90 to 104 atoms): 38 to 113 s each on 16 vCPUs (AMD EPYC, Intel Xeon).", "searches for saddles and their ends with a learned potential, and not DFT (104 atoms): 22 s on one shared H100.", "rev-vdW-DF2 force constants of an adsorbate by finite differences in our DFT code, 3 runs (104 atoms): 518 to 1,124 s each on 16 vCPUs (AMD EPYC, Intel Xeon)."]}